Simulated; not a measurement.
{"property": "core-level binding energies and their shifts (XPS)", "surface": "bare Pt(111)", "species": "AsH3 (arsine), adsorbed whole. Its As is bonded to 1 Pt of the surface.", "structure_from": "r²SCAN+rVV10 in our DFT code relaxed it, after a search with a learned potential. It's the lowest structure found in which the adsorbate stays whole, but the search also met a lower product of a reaction. In that functional it lies at -1.59 eV from the clean slab and the free adsorbate.", "series": ["Core levels after adsorption of the hydrides of Ge, As, Se and Br on bare Pt(111), changing the element", "Core levels after adsorption of AsH3 on the close-packed faces of bare metals, changing the metal"], "slab": "The slab was cut from the bulk crystal, with 4 atomic layers. The lowest 2 are held at the bulk's places. Here its cell has 64 Pt, As and 3 H in all, on 1.07 nm², which makes 0.94 of the added species per nm².", "definition": "A binding energy is the energy that takes one electron out of that atom's core shell, with the other electrons relaxed and the nuclei held, as in the main line of an X-ray photoelectron spectrum (XPS). It counts from the Fermi level. For a shift from a gas, the clean face's work function is added. A shift is this line less the other, so that a positive one is a higher binding energy. Its initial-state part is the change in the depth of the shell's Kohn–Sham level without a hole, and its final-state part is the rest, which is negative where the hole is better screened. Satellites, multiplets and vibrations are left out.", "method": "Plane-wave PAW DFT in VASP 6.6.1, in r²SCAN, RPBE and PBEsol, all on that one structure, with a cutoff of 450 eV, real-space projectors, Gaussian smearing of 0.15 eV, a Γ-centred 3×3 mesh, and the Coulomb kernel cut off across the vacuum. The PAW files are Pt, As_GW and H. Each energy is the difference of two self-consistent total energies, with and without the hole (ΔSCF). The hole is spherical and has no spin, and the rest of the core is frozen. The runs have no spin. The electron goes to the Fermi level. Our own classical correction, for a charge and its mirror image with the calculated dipole, takes out the repulsion of the hole's periodic images. Charges are Bader's, from critic2, and count the hole's own. They're only a rough guide to a shift, since a hole makes its atom's basin swell, and the border between two atoms of one element moves easily. So a species' gain of Bader electrons overstates what the hole draws from the slab, most of all where its atom is bonded to the surface. A bond here is a distance within about 0.4 Å of the sum of two covalent radii.", "scale": "The calculation gives only differences, so each functional is made to match one measured line of each element, which no shift depends on: As 3d5/2 at 41.7 eV from the Fermi level in arsenic (as given by the X-Ray Data Booklet); Pt 4f7/2 at 71.07 eV from the Fermi level in platinum (as given by NIST Technical Note 1289).", "known_errors": "Our lab check was on faces of metals, clean and with atoms or small molecules. r²SCAN missed 19 measured shifts of the substrate's own top atoms by 0.07 eV on average, or 20% of their mean size (RPBE by 0.06 eV and PBEsol by 0.06 eV), and by 0.1 at most, and had the right sign in 15 of the 15 of 0.2 eV or more. It missed 34 binding energies by 0.20 eV on average, or 0.05% (RPBE by 0.26 eV and PBEsol by 0.27 eV), and by 0.7 at most. In a change of those from one species or surface to another it missed by 0.29 eV, or 23% of the changes' mean size. That met our own marks. It had no case like this one, with such a species on this sort of substrate, so these values' errors may be larger. The scale of As is set in a metallic crystal, and carries over to other materials less well. On such scales r²SCAN's binding energies of gases were off from measurements by -0.1 to +0.1 eV for Sn, -1.2 to -0.3 eV for Ti, -1.1 to -0.3 eV for Cr, +0.3 to +0.4 eV for Fe and +0.2 to +0.9 eV for Co (at most 0.3%), and no other element was tested. A distance between such a line and another element's has that error too, and shifts between like compounds should be surer. On the molecules by which we chose the PAW files, r²SCAN's shifts differed on average from those of all-electron PySCF, whose whole core relaxes, by 0.07 eV for As (3%; 3 molecules; 0.03 eV in the final-state part alone) and 0.03 eV for Pt (2%; 3 molecules; 0.05 eV in the final-state part alone). In tests on Al, Cu or Ru, a line moved by 0.02 eV on average and 0.07 at most with the holes twice as far apart, at the same coverage (6 holes, in PBEsol); by 0.01 eV on average and 0.02 at most with a finer k-mesh (6 holes, in PBEsol); by 0.04 eV on average and 0.14 at most with a cutoff of 600 eV and exact projectors (6 holes, in r²SCAN). At the top of a tall species the holes' distance moved one by 0.11 eV. No thicker slab of a metal was tested. No shift of a surface species from a free molecule was checked against measurements, and such a one also has the error of the face's vacuum level. The lines are for this coverage, and include the field of the species in the other cells. In three PBEsol tests outside metals, a quarter of the coverage moved a line by 0.14 to 0.37 eV, or 14 to 27% of the species' change to the vacuum level. A line also depends on its structure: bonds 0.02 Å shorter moved one molecule's Hf 4f by 0.22 eV.", "substrate": {"about": "Its own lines are of a hole in a supercell of 64 atoms of the bulk crystal, at the slab's calculated lattice. The scales' crystals have lattices of their own, so even a pure metal's line can differ a little from the one that sets its scale.", "binding_energy_eV": {"Pt 4f7/2": {"r²SCAN": 71.06, "RPBE": 71.06, "PBEsol": 71.06}}, "clean_face's_work_function_eV": {"r²SCAN": 5.79, "RPBE": 5.53, "PBEsol": 5.84}, "work_function_with_the_species_in_r²SCAN_eV": 4.79}, "lines": [{"line": "As 3d5/2", "atom": "As1", "which_is": "As in AsH3, bonded to 3 H, and to Pt of the surface", "atoms_like_it_with_itself": 1, "bond_lengths_ang": {"H": [1.5, 1.5, 1.5], "surface Pt": [2.33]}, "height_over_the_clean_face's_outermost_heavy_atom_ang": 2.4, "binding_energy_eV": {"r²SCAN": 42.62, "RPBE": 42.58, "PBEsol": 42.48}, "shifts": [{"from": "free AsH3's As bonded to 3 H", "eV": {"r²SCAN": -0.54, "RPBE": -0.8, "PBEsol": -0.59}, "initial-state_part_in_r²SCAN_eV": 2.79, "final-state_part_in_r²SCAN_eV": -3.33}], "in_r²SCAN": {"bader_charge_without_and_with_the_hole_e": [1.02, 0.59], "species'_gain_of_bader_electrons_with_the_hole": 0.79, "correction_for_the_hole's_images_already_included_eV": -0.02}}, {"line": "Pt 4f7/2", "atom": "Pt2", "which_is": "surface Pt bonded to 9 Pt, and to As of the species", "atoms_like_it_with_itself": 1, "bond_lengths_ang": {"Pt": "2.81 to 2.84", "species As": [2.33]}, "height_over_the_clean_face's_outermost_heavy_atom_ang": 0.1, "binding_energy_eV": {"r²SCAN": 71.67, "RPBE": 71.58, "PBEsol": 71.55}, "shifts": [{"from": "the substrate's own line", "eV": {"r²SCAN": 0.61, "RPBE": 0.52, "PBEsol": 0.49}, "initial-state_part_in_r²SCAN_eV": 0.31, "final-state_part_in_r²SCAN_eV": 0.3}], "in_r²SCAN": {"bader_charge_without_and_with_the_hole_e": [-0.15, -0.08], "correction_for_the_hole's_images_already_included_eV": 0.0}}], "agreement_of_the_functionals": {"shifts_whose_sign_they_agree_on": 2, "shifts_whose_sign_they_disagree_on": 0, "their_mean_span": "0.19 eV, or 33% of the shifts' mean size"}, "clean_face's_top_atoms'_binding_energies_in_r²SCAN_eV": ["Pt bonded to 9 Pt, 0.0 Å deep: 70.72", "Pt bonded to 12 Pt, 2.3 Å deep: 71.01"], "structure": {"about": "In Å, with z along the outward normal. The atoms with lines are numbered, and the rest of the species and the slab's nearest atoms follow.", "cell_ang": [[11.102, 0.0, 0.0], [-5.551, 9.615, 0.0], [0.0, 0.0, 20.0]], "atoms": ["As1 0.00 0.00 0.00", "Pt2 0.00 0.00 -2.33", "H 0.98 0.91 0.68", "H -1.28 0.40 0.68", "H 0.29 -1.30 0.68", "Pt 1.41 -2.43 -2.44", "Pt -1.40 2.43 -2.44", "Pt 2.81 0.00 -2.44", "Pt 1.41 2.43 -2.44", "Pt -1.40 -2.43 -2.44", "Pt -2.81 0.00 -2.44", "Pt 0.00 -1.59 -4.69", "Pt -1.37 0.79 -4.69", "Pt 1.38 0.79 -4.69"]}, "run_times": ["the ground state of a slab in VASP, in PBEsol and then RPBE and then r²SCAN (68 atoms): 1,578 s on 16 vCPUs (Intel Xeon).", "a core hole of a slab in VASP, in PBEsol and then RPBE and then r²SCAN, 2 runs (68 atoms): 1,468 to 1,639 s each on 16 vCPUs (Intel Xeon)."]}